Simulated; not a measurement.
{"formula": "ZnMn2S4", "space_group": "Fd-3m", "property": "surface energy and work function", "of": {"face": "(1 1 0)", "terminations": ["S, with Mn at 0.11 Å beneath it as cut", "ZnMnS2, with S at 1.68 Å beneath it as cut"]}, "method": {"name": "r²SCAN on a slab", "program": "dft", "known_error": "In our r²SCAN tests on four faces of Fe and Ni, work functions were 0.25 to 1.0 eV too low, and Fe's mean surface energy matched measurement; other magnets' are untested."}, "notes": ["The slab was started in the crystal's magnetic order, and no other was tried at the face.", "The surface stress is rough: in our test on one face of a metal, it went from 0.8 to 1.9 N/m with the mesh and the thickness.", "The moments are sizes, for each element's outermost atoms, however deep those lie. Each is within a sphere whose radius is about 0.4 of its atom's shortest bond, so a change in that bond at the face changes the value by that alone.", "The cut breaks 11.1 Mn–S (2.45 Å) and 2.8 Zn–S (2.33 Å) bonds per nm², for the two new faces together.", "The slab's two sides differ, so its energy and stress are their means, and any pair of numbers is in the order of the terminations.", "The slab is bare and stoichiometric. A learned potential (PET-OMat) chose its cut and starting positions, from which r²SCAN relaxed it, with its middle held. A reconstruction may have been missed, and no other thickness was tried.", "The remaining notes are on the crystal's structure and ground state.", "Without a U, r²SCAN can turn an insulating sulfide or selenide with moments into a metal, as r²SCAN did GaV₄S₈ in our tests, though most such metals had no gap in HSE06 either.", "r²SCAN can give a metal moments that are too large, or that the real one lacks, and can choose the wrong order."], "caution": "The crystal's structure or ground state is in some doubt; see the notes after the results.", "values": {"mean_surface_energy_J_per_m2": 0.66, "work_function_eV": [5.51, 5.41], "mean_tensile_surface_stress_averaged_over_directions_N_per_m": 0.2, "outer_atoms_move_out_from_slab_middle_A": [{"S": 0.07}, {"Zn": -0.62, "Mn": -0.26, "S": 0.13}], "moment_within_spheres_of_topmost_atoms_μB": [{"Mn": 3.47}, {"Mn": 4.01}], "their_moment_within_spheres_in_the_crystal_μB": [{"Mn": 3.83}, {"Mn": 3.83}]}, "structure": {"origin_choice": 2, "cell": {"a": 10.114}, "sites": [["Zn", "8a", 0.125, 0.125, 0.125], ["Mn", "16d", 0.5, 0.5, 0.5], ["S", "32e", 0.2579, 0.2579, 0.2579]], "relaxed_in": "r²SCAN", "starting_structure": "a calculated one from the Materials Project", "slab": {"atoms": 42, "thickness_A": 10.7, "surface_cell": {"a": 7.15, "b": 10.11, "gamma": 90.0}}}, "ground_state": {"method": "r²SCAN", "program": "dft", "energy_above_hull_meV_per_atom": 39, "magnetic_order": "ferromagnetic"}, "notes_on_the_results": {"notes": ["Another cut of this face gives 0.74 J/m², as the mean of its two sides.", "The remaining notes are on the crystal's structure and ground state.", "The Mn ions lie on a symmetry axis and, by a rough count from the net moment, may have their d level partly filled, and no run started from a Jahn–Teller distortion that alternates from ion to ion. So r²SCAN could have missed a gap that needs such a distortion, or an order of the orbitals or charges."]}, "run_times": {"this_property": ["The learned potential PET-OMat, first guess at the structure, which DFT may not use (14 atoms): 11 s on 4 vCPUs (Intel Xeon).", "The learned potential PET-OMat, screening and relaxations of candidate slabs, 4 runs: from 86 s (at most 96 atoms, 1 face) to 4.3 min (at most 96 atoms, 7 faces) on 16 vCPUs (AMD EPYC), summing to 10 min.", "r²SCAN relaxation in a fixed cell, 5 runs (spin-polarised, cell with vacuum): from 52 s (28 atoms, 36 k-points, 5 steps) to 2.8 min (42 atoms, 24 k-points, 5 steps) on 16 vCPUs (AMD EPYC), summing to 9.6 min.", "r²SCAN single point, 9 runs (spin-polarised): from 33 s (28 atoms, 64 k-points, cell with vacuum) to 3.3 min (28 atoms, 480 k-points) on 16 vCPUs (AMD EPYC), summing to 16 min.", "Together these used 9.5 vCPU-hours.", "These runs were for 5 cuts of its faces together."]}}